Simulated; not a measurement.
{"formula": "La5Sn3O", "space_group": "P6_3/mcm", "property": "electric field gradients and quadrupole couplings", "method": {"name": "r²SCAN", "program": "dft", "known_error": "In our tests on 74 crystals, 83 quadrupole couplings of various elements lay typically 10% from the measured ones, and within 25% four times in five, though small ones can be far off."}, "notes": ["The gradients are for atoms at rest. Vzz is the tensor's principal value of largest size. A coupling is the size of eQVzz/h, for the isotope's tabulated quadrupole moment Q (Stone, IAEA, INDC(NDS)-0833, 2021). A site's number counts its element's sites in the structure's order.", "Spin–orbit coupling is left out, which can move the gradients at and beside Sn. In our tests it moved some heavy elements' by next to nothing, and Bi's in Bi₂Se₃ by over half."], "caution": "Some of these results are doubtful; see the notes after them.", "structure": {"cell": {"a": 9.457, "c": 6.806}, "sites": [["La", "4d", "1/3", "2/3", 0], ["La", "6g", 0.2219, 0, 0.25], ["Sn", "6g", 0.6017, 0, 0.25], ["O", "2b", 0, 0, 0]], "relaxed_in": "r²SCAN", "starting_structure": "a guess, made by putting other elements into a known structure and scaling its cell"}, "values": {"sites": {"La1": {"Vzz_1e21_V_per_m2": 9.76, "asymmetry": 0.0, "Vzz_axis": "along c (towards a neighbouring La)", "isotope": "139La", "quadrupole_coupling_size_MHz": 48.6, "highest_NQR_line_MHz": 10.4}, "La2": {"Vzz_1e21_V_per_m2": -4.79, "asymmetry": 0.07, "Vzz_axis": "at right angles to c", "isotope": "139La", "quadrupole_coupling_size_MHz": 23.9, "highest_NQR_line_MHz": 5.11}, "Sn": {"Vzz_1e21_V_per_m2": 10.7, "asymmetry": 0.4}, "O": {"Vzz_1e21_V_per_m2": 0.8, "asymmetry": 0.0, "isotope": "17O", "quadrupole_coupling_size_MHz": 0.494, "highest_NQR_line_MHz": 0.148}}}, "ground_state": {"method": "r²SCAN", "program": "dft", "energy_above_hull_meV_per_atom": 42, "magnetic_order": "none"}, "notes_on_the_results": {"notes": ["At Sn and O, a coarser mesh of k-points may change the gradient by up to a quarter, or by 0.04 × 10²¹ V/m² where it is small.", "The remaining notes are on the crystal's structure and ground state.", "The crystal lies 42 meV per atom above another structure of this formula, one built by analogy with a form of Ce₅Pb₃O, in space group I4/mcm."]}, "run_times": {"this_property": ["r²SCAN single point with electric field gradients, 2 runs (18 atoms): 17 s (216 k-points) and 22 s (490 k-points) on 16 vCPUs (AMD EPYC)."]}}